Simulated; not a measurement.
{"formula": "La6IrSe3S2", "space_group": "C2/m", "property": "electric field gradients and quadrupole couplings", "method": {"name": "r²SCAN+rVV10", "program": "dft", "known_error": "These runs use's own PAW data, which differ from the ground state's."}, "notes": ["The gradients are for atoms at rest. Vzz is the tensor's principal value of largest size. A coupling is the size of eQVzz/h, for the isotope's tabulated quadrupole moment Q (Stone, IAEA, INDC(NDS)-0833, 2021). A site's number counts its element's sites in the structure's order.", "Spin–orbit coupling is left out, which can move the gradients at and beside Ir. In our tests it moved some heavy elements' by next to nothing, and Bi's in Bi₂Se₃ by over half."], "caution": "Some of these results are doubtful; see the notes after them.", "values": {"sites": {"La1": {"Vzz_1e21_V_per_m2": -4.85, "asymmetry": 0.36, "isotope": "139La", "quadrupole_coupling_size_MHz": 24.2, "highest_NQR_line_MHz": 5.11}, "La2": {"Vzz_1e21_V_per_m2": 1.21, "asymmetry": 0.19, "isotope": "139La", "quadrupole_coupling_size_MHz": 6.02, "highest_NQR_line_MHz": 1.29}, "La3": {"Vzz_1e21_V_per_m2": 1.07, "asymmetry": 0.26, "isotope": "139La", "quadrupole_coupling_size_MHz": 5.34, "highest_NQR_line_MHz": 1.14}, "Ir": {"Vzz_1e21_V_per_m2": -22.6, "asymmetry": 0.7, "Vzz_axis": "towards a neighbouring La", "isotope": "191Ir", "quadrupole_coupling_size_MHz": 447, "highest_NQR_line_MHz": 241}, "Se1": {"Vzz_1e21_V_per_m2": -0.92, "asymmetry": 0.19}, "Se2": {"Vzz_1e21_V_per_m2": -0.54, "asymmetry": 0.98}, "S": {"Vzz_1e21_V_per_m2": 0.29, "asymmetry": 0.24, "isotope": "33S", "quadrupole_coupling_size_MHz": 0.494, "highest_NQR_line_MHz": 0.249}}}, "structure": {"cell": {"a": 18.658, "b": 4.194, "c": 8.556, "beta": 103.75}, "sites": [["La", "4i", 0.1634, 0, 0.0895], ["La", "4i", 0.1694, 0, 0.5746], ["La", "4i", 0.498, 0, 0.7692], ["Ir", "2a", 0, 0, 0], ["Se", "2c", 0, 0, 0.5], ["Se", "4i", 0.3315, 0, 0.1689], ["S", "4i", 0.3323, 0, 0.6655]], "relaxed_in": "r²SCAN+rVV10", "starting_structure": "a calculated one from the Alexandria database"}, "ground_state": {"method": "r²SCAN+rVV10", "program": "dft", "energy_above_hull_meV_per_atom": 7, "magnetic_order": "none"}, "notes_on_the_results": {"notes": ["By Löwdin's projections in the DFT code, Ir's d orbitals hold 8.13 electrons, and dxy + dx²−y² − (dxz + dyz)/2 − dz² is +0.03, with z along the axis of Vzz. These counts move charge from anions to cations, so they compare only between sites with like neighbours, and to about 0.03 electron. A positive imbalance makes Vzz more positive, but uneven p orbitals, which aren't counted, often outweigh it.", "The gradient at Ir is less sure than the known error says.", "At La1, La2, La3, Se1, Se2 and S, a coarser mesh of k-points may change the gradient by up to a quarter, or by 0.04 × 10²¹ V/m² where it is small.", "Where the asymmetry is near 1, Vzz's sign and axis say little."]}, "run_times": {"this_property": ["r²SCAN+rVV10 single point with electric field gradients (12 atoms, 600 k-points): 3.0 min on 4 vCPUs (Intel Xeon).", "r²SCAN+rVV10 single point with electric field gradients on a coarser k-mesh as a check (12 atoms, 288 k-points): 2.5 min on 4 vCPUs (Intel Xeon).", "r²SCAN+rVV10 single point (12 atoms, 288 k-points): 27 s on 16 vCPUs (AMD EPYC).", "Together these used 29 vCPU-minutes."]}}